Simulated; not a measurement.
{"formula": "C22H24N4O4Zn", "space_group": "P-1", "property": "self-trapping of a carrier as a small polaron", "of": {"carrier": "electron"}, "method": {"name": "r²SCAN+rVV10 supercell at one k-point, searched from several distortions in PBEsol, with the carrier's self-interaction avoided by taking its energy from an orbital of the distorted, neutral cell and its forces from a run with a twentieth of it, and corrected for the cell's size", "program": "VASP 6.6.1, with our DFT code for the permittivities, and pydefect 0.10.1 for the correction", "known_error": "In 34 cases in oxides and halides, of which only three were free holes, it agreed with measurement on whether a carrier traps itself."}, "notes": ["The remaining notes are on the crystal's structure and ground state.", "The gap in r²SCAN+rVV10 is typically 20 to 30% too narrow, by our tests."], "caution": "Some of these results are doubtful; see the notes after them.", "structure": {"cell": {"a": 6.877, "b": 8.17, "c": 9.803, "alpha": 82.42, "beta": 73.13, "gamma": 75.07}, "sites": [["N", "2i", 0.0771, 0.0431, 0.4933], ["N", "2i", 0.2708, 0.8917, 0.8213], ["H", "2i", 0.0796, 0.6785, 0.4084], ["H", "2i", 0.0772, 0.4793, 0.3533], ["H", "2i", 0.0952, 0.7566, 0.7658], ["H", "2i", 0.162, 0.4688, 0.7777], ["H", "2i", 0.1966, 0.956, 0.2887], ["H", "2i", 0.2992, 0.5689, 0.2829], ["H", "2i", 0.3273, 0.3784, 0.0942], ["H", "2i", 0.3037, 0.2391, 0.5286], ["H", "2i", 0.35, 0.5, 0.9281], ["H", "2i", 0.3652, 0.6577, 0.5417], ["H", "2i", 0.471, 0.0169, 0.862], ["H", "2i", 0.5148, 0.2943, 0.9408], ["Zn", "1a", 0, 0, 0], ["C", "2i", 0.0409, 0.696, 0.2], ["C", "2i", 0.1145, 0.3577, 0.8369], ["C", "2i", 0.1287, 0.5972, 0.3184], ["C", "2i", 0.2018, 0.2901, 0.9511], ["C", "2i", 0.2113, 0.0284, 0.37], ["C", "2i", 0.2445, 0.7916, 0.734], ["C", "2i", 0.3566, 0.3727, 0.9793], ["C", "2i", 0.3956, 0.7379, 0.6093], ["C", "2i", 0.3915, 0.1019, 0.3382], ["C", "2i", 0.4216, 0.2061, 0.4293], ["C", "2i", 0.4506, 0.9405, 0.787], ["O", "2i", 0.1168, 0.8218, 0.1417], ["O", "2i", 0.164, 0.1614, 0.0329]], "relaxed_in": "r²SCAN+rVV10", "starting_structure": "a measured one from the Crystallography Open Database"}, "values": {"trapping_energy_eV": null}, "ground_state": {"method": "r²SCAN+rVV10", "program": "our DFT code", "energy_above_hull_meV_per_atom": 207, "magnetic_order": "none"}, "notes_on_the_results": {"notes": ["The supercell has 110 atoms, and its images lie 9.2 Å apart. In that cell, at one mean-value k-point, away from Γ, VASP relaxed four starting distortions with PBEsol, and then with r²SCAN+rVV10 the lowest that stayed localised. In r²SCAN+rVV10, at that k-point, the undistorted cell's lowest empty orbital is 83% on C and 16% on N, counting only what lies within spheres about the atoms, which would miss much of it if it is s-like. The electron's level is the energy of the lowest empty orbital of the distorted, neutral cell.", "The numbers below aren't settled, and the electron may not be trapped at all, since it is spread over many atoms, and bound only by the correction for the cell's size.", "The electron may trap itself, but gains only 0.08 eV over a free one at the conduction-band bottom, which is within this method's error. Its level lies 0.41 eV below that edge, and the distortion costs 0.33 eV of that. But little of this electron lies on any one atom. Beside defects, such electrons came out up to 1 eV deeper than in HSE06, so it may really be free. In this small cell the electron is on the verge of spreading out, so these numbers are for the lowest-energy structure in which it stayed localised. The true polaron may be a little wider, with a slightly different energy, and its level's depth is less certain than usual.", "12% of its orbital is on one C, with 42% in all on five more C, up to 7.3 Å away. The first C's bond to H, of 1.10 Å, hardly changes, its bond to N, of 1.29 Å, lengthens by 0.03 Å, and its bond to C, of 1.45 Å, shortens by 0.03 Å.", "These energies already include pydefect's correction for the cell's small size, mostly for the ions' polarisation beyond it. It lowers the electron's energy by 0.10 eV and deepens its level by 0.21 eV, but those parts depend on the supercell, and only the totals belong to the crystal. The correction uses a high-frequency permittivity of 2.4 to 3.9 by axis, and a static permittivity of 3.2 to 5.0 by axis.", "Hopping barrier: not settled, since the carrier's equivalent sites lie too far apart for this cell.", "The remaining notes are on the crystal's structure and ground state.", "Its volume ends 7% smaller than in the measured structure from which it began. The calculation leaves out thermal and zero-point expansion."]}, "run_times": {"this_property": ["Our DFT code, r²SCAN single point, 2 runs (55 atoms): 8 s (18 k-points) and 20 s (96 k-points) on 16 vCPUs (AMD EPYC).", "Our DFT code, r²SCAN single point with band energies, 2 runs (55 atoms, 18 k-points): 11 s (bands at 30 k-points) and 22 s (bands at 92 k-points) on 16 vCPUs (AMD EPYC).", "Our DFT code, r²SCAN DFPT Γ-point phonons, permittivity and Born charges with their ground state (55 atoms, 32 k-points, further k-points of its own for the field's response): 3.3 min on 16 vCPUs (Intel Xeon).", "pydefect, finite-size charge corrections, 3 runs: 3 s each on 4 vCPUs (AMD EPYC), summing to 9 s."]}}